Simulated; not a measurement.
{"material": "amorphous Si₆₂Li₂₀P₁₃Mg₅ oxide", "family": "silicate glasses and oxynitrides", "design": {"base": "Si", "second": "Li", "second_percent": 20, "third": "P", "third_percent": 13, "fourth": "Mg", "fourth_percent": 5, "nitrogen": 0}, "nominal_atomic_percent": {"Li": 7.37, "Mg": 1.84, "O": 63.17, "P": 4.79, "Si": 22.84}, "method": "One cell of this glass, which learned potentials quenched from the melt and DFT then relaxed. One cell's values scatter about the glass's. Springs kept the hot anions from pairing. So fast a quench leaves more disorder than a real glass has, and the composition may really crystallise or unmix. VASP then calculated the cells in r²SCAN+rVV10 at one k-point, without spin. A cell counts as relaxed if no force is over 0.15 eV/Å. A learned potential proposes how the ions follow a strain or a field, and directions in which it slides are pinned. That can leave one cell's modulus a fifth too high. The moduli are Voigt's averages, an upper bound. Neighbours are counted within 1.32 times the cation's usual distance to its three nearest anions, and their means are over the cations. The mean bond length averages each kind of bond's median. The formation energy is from the elements' crystals and molecules, whose runs had their own cutoff and k-meshes, with no correction. The electrons' responses are plain r²SCAN's. The spectrum is of independent electrons on a finer mesh, with the empty bands raised by HSE06's shift. Tauc's line is fitted where α is 30,000 to 200,000 per cm, and no gap is given where it ends well below the cells' lowest transitions. The index is at 633 nm, from ε∞ in a finite field, with that spectrum's dispersion.", "check_against_measurements": {"summary": "Against measurements on dense films and bulk glasses of oxides and oxynitrides, this method's mean error, and its root-mean-square error in a change, were: density 1% low and 5% (45 cases); Young's modulus 18% low and 21% (29 cases); index 1% high and 3% (34 cases); dielectric constant κ 3% low and 37% (76 cases); Tauc gap 13% low and 23% (31 cases, and 1 with no value). Over amorphous materials of all sorts, they were 1% high and 2% for 50 bond lengths, and 1% high and 13% for 53 coordination numbers. No formation energy or thermal conductivity was compared.", "properties": {"density": {"bar": "met", "least_change_taken_as_resolved": "12%"}, "Young's modulus": {"bar": "missed, with an error in a change of 21% (23% among films), against a bar of 11% and 64% for predicting no change", "least_change_taken_as_resolved": "26%"}, "refractive index": {"bar": "missed, with an error in a change of 4.1% among films, against a bar of 3.5% and 19% for predicting no change", "least_change_taken_as_resolved": "7%"}, "dielectric constant κ": {"bar": "missed, with an error in a change of 37% (45% among films), against a bar of 15% and 90% for predicting no change", "least_change_taken_as_resolved": "45%"}, "Tauc gap": {"bar": "missed, with an error in a change of 23%, against a bar of 9% and 39% for predicting no change", "least_change_taken_as_resolved": "26%"}, "mean bond length": {"bar": "missed, with an error in a change of 2.7% among films, against a bar of 2% and 22% for predicting no change", "least_change_taken_as_resolved": "4%"}, "mean coordination number": {"bar": "missed, with an error in a change of 13% (15% among films), against a bar of 10% and 69% for predicting no change", "least_change_taken_as_resolved": "17%"}}}, "atoms_in_the_cell": {"Li": 8, "Mg": 2, "O": 62, "P": 4, "Si": 23}, "density_g_per_cm3": 2.408, "youngs_modulus_gpa": 68.061, "mean_coordination": 3.973, "mean_bond_length_angstrom": 1.711, "formation_energy_ev_per_atom": -2.823, "bulk_modulus_gpa": 40.129, "shear_modulus_gpa": 27.955, "failures": [], "structure_from_the_learned_potential": {"cubic_cell_side_angstrom": 10.873, "positions_angstrom": {"Li": [[0.887, 6.827, 7.434], [10.046, 8.555, 5.157], [5.631, 8.629, 8.907], [3.373, 5.366, 4.487], [8.874, 8.23, 8.026], [4.74, 8.272, 1.204], [1.922, 9.823, 5.887], [9.969, 0.166, 5.264]], "Mg": [[3.804, 7.129, 6.855], [5.044, 4.5, 1.898]], "O": [[5.91, 9.823, 5.195], [10.02, 2.861, 1.513], [7.353, 3.018, 10.199], [0.632, 1.675, 8.629], [7.202, 0.645, 3.682], [3.765, 3.899, 0.488], [2.722, 4.09, 8.807], [0.569, 4.018, 7.45], [5.402, 6.677, 2.109], [2.813, 1.952, 1.49], [9.764, 9.566, 9.118], [9.672, 3.186, 4.015], [1.805, 8.225, 10.807], [7.001, 1.089, 1.064], [7.349, 9.085, 9.299], [7.256, 9.169, 2.864], [4.861, 0.533, 2.515], [9.829, 6.616, 4.418], [1.164, 10.718, 10.154], [6.755, 5.039, 0.902], [4.883, 2.789, 5.023], [0.689, 9.841, 1.762], [4.87, 2.065, 7.564], [1.337, 10.388, 7.585], [9.566, 8.027, 2.212], [2.498, 7.62, 8.455], [8.165, 0.585, 9.65], [2.681, 2.954, 6.398], [3.138, 10.243, 1.006], [7.522, 6.719, 5.725], [9.255, 3.162, 8.589], [4.76, 6.51, 5.257], [7.519, 2.66, 5.36], [7.629, 5.332, 8.918], [5.031, 10.311, 7.74], [3.083, 6.169, 10.417], [6.197, 2.821, 2.85], [8.623, 9.806, 0.524], [0.522, 9.674, 4.581], [3.775, 0.558, 5.768], [1.253, 3.115, 3.033], [10.336, 5.487, 2.062], [3.351, 4.426, 2.837], [10.643, 0.888, 3.301], [6.104, 4.808, 6.849], [9.913, 7.154, 6.884], [9.116, 4.653, 6.086], [6.403, 4.809, 4.286], [4.228, 8.377, 10.219], [2.424, 5.645, 6.584], [2.376, 0.153, 3.361], [7.855, 6.229, 2.786], [7.341, 7.583, 0.808], [3.024, 0.845, 8.941], [5.141, 4.749, 9.361], [5.538, 1.023, 9.843], [9.582, 4.693, 10.588], [1.273, 4.186, 0.731], [9.943, 2.11, 6.383], [5.496, 6.988, 8.044], [8.61, 9.773, 5.139], [3.53, 8.887, 6.072]], "P": [[2.966, 7.623, 9.885], [8.492, 9.915, 9.799], [1.529, 0.396, 8.744], [6.8, 6.345, 1.626]], "Si": [[2.419, 3.555, 1.827], [1.673, 9.749, 0.495], [6.313, 1.226, 2.488], [4.632, 0.805, 8.541], [7.005, 1.475, 10.381], [8.219, 8.725, 1.646], [8.419, 4.099, 9.616], [2.177, 4.24, 7.283], [6.305, 3.229, 4.456], [7.286, 10.006, 4.327], [4.027, 2.106, 6.174], [10.671, 2.482, 2.962], [9.085, 6.262, 5.863], [9.048, 3.171, 5.477], [3.306, 0.584, 2.108], [6.144, 5.834, 5.551], [9.46, 6.539, 2.86], [4.596, 10.035, 6.125], [10.557, 2.726, 7.793], [6.093, 5.532, 8.321], [10.548, 4.308, 0.955], [3.661, 4.677, 9.976], [0.834, 10.5, 3.271]]}}, "structure_relaxed_by_dft": {"cubic_cell_side_angstrom": 10.877, "positions_angstrom": {"Li": [[0.902, 6.856, 7.434], [10.052, 8.554, 5.18], [5.644, 8.638, 8.907], [3.328, 5.399, 4.489], [8.886, 8.244, 8.038], [4.74, 8.295, 1.2], [1.93, 9.838, 5.889], [9.979, 0.169, 5.284]], "Mg": [[3.8, 7.132, 6.865], [5.033, 4.513, 1.906]], "O": [[5.913, 9.829, 5.2], [10.012, 2.853, 1.508], [7.35, 3.016, 10.2], [0.637, 1.672, 8.63], [7.205, 0.647, 3.691], [3.767, 3.896, 0.485], [2.716, 4.094, 8.805], [0.567, 4.008, 7.441], [5.411, 6.692, 2.133], [2.806, 1.946, 1.478], [9.787, 9.587, 9.134], [9.671, 3.184, 4.016], [1.813, 8.228, 10.802], [7.003, 1.079, 1.068], [7.378, 9.084, 9.291], [7.269, 9.175, 2.872], [4.862, 0.546, 2.525], [9.831, 6.607, 4.419], [1.18, 10.729, 10.159], [6.73, 5.054, 0.894], [4.886, 2.786, 5.011], [0.693, 9.841, 1.762], [4.878, 2.072, 7.561], [1.354, 10.394, 7.594], [9.571, 8.019, 2.203], [2.509, 7.609, 8.458], [8.169, 0.582, 9.657], [2.683, 2.952, 6.397], [3.149, 10.24, 1.008], [7.521, 6.721, 5.721], [9.264, 3.163, 8.601], [4.749, 6.513, 5.265], [7.515, 2.667, 5.364], [7.63, 5.33, 8.913], [5.028, 10.319, 7.744], [3.09, 6.17, 10.42], [6.208, 2.829, 2.845], [8.622, 9.806, 0.521], [0.525, 9.673, 4.588], [3.778, 0.559, 5.768], [1.244, 3.111, 3.024], [10.357, 5.476, 2.072], [3.345, 4.418, 2.842], [10.643, 0.883, 3.309], [6.098, 4.81, 6.847], [9.915, 7.159, 6.884], [9.113, 4.654, 6.092], [6.401, 4.817, 4.286], [4.231, 8.374, 10.216], [2.424, 5.646, 6.578], [2.376, 0.154, 3.361], [7.865, 6.214, 2.77], [7.339, 7.584, 0.813], [3.026, 0.857, 8.945], [5.138, 4.753, 9.358], [5.54, 1.022, 9.85], [9.572, 4.701, 10.601], [1.27, 4.173, 0.718], [9.938, 2.104, 6.389], [5.501, 6.993, 8.041], [8.611, 9.775, 5.155], [3.535, 8.885, 6.072]], "P": [[2.971, 7.62, 9.888], [8.508, 9.923, 9.804], [1.537, 0.4, 8.751], [6.795, 6.35, 1.629]], "Si": [[2.415, 3.549, 1.82], [1.68, 9.751, 0.494], [6.318, 1.231, 2.493], [4.633, 0.815, 8.546], [7.008, 1.472, 10.389], [8.222, 8.727, 1.645], [8.416, 4.1, 9.623], [2.172, 4.238, 7.28], [6.308, 3.236, 4.451], [7.289, 10.01, 4.334], [4.033, 2.109, 6.17], [10.666, 2.476, 2.958], [9.084, 6.26, 5.865], [9.047, 3.171, 5.478], [3.309, 0.584, 2.107], [6.138, 5.841, 5.551], [9.469, 6.532, 2.855], [4.598, 10.039, 6.13], [10.558, 2.719, 7.798], [6.095, 5.533, 8.321], [10.548, 4.301, 0.954], [3.66, 4.674, 9.975], [0.834, 10.5, 3.273]]}}, "run_times": ["melt and quench on the learned potential PET-MAD-S 1.6 (with VASP's single points, to correct its pressure), 6 runs (98 to 101 atoms): 7,318 to 8,178 s each on 4 vCPUs (AMD EPYC).", "r²SCAN+rVV10 relaxation in VASP, 6 runs (98 to 101 atoms): 190 to 360 s each on 16 vCPUs (AMD EPYC, Intel Xeon).", "r²SCAN response to a field in VASP, 4 runs (98 to 101 atoms): 604 to 1,355 s each on 16 vCPUs (AMD EPYC, Intel Xeon).", "r²SCAN+rVV10 force constants in VASP, 4 runs (98 to 101 atoms): 477 to 786 s each on 16 vCPUs (AMD EPYC, Intel Xeon).", "r²SCAN+rVV10 elastic constants in VASP, 6 runs (98 to 101 atoms): 766 to 1,385 s each on 16 vCPUs (AMD EPYC, Intel Xeon).", "HSE06 levels in VASP, 4 runs (98 to 101 atoms): 104 to 130 s each on 16 vCPUs (AMD EPYC).", "r²SCAN optical spectrum in VASP, 4 runs (98 to 101 atoms): 330 to 599 s each on 16 vCPUs (AMD EPYC).", "r²SCAN response to a field in VASP (again, by damped steps, as the Born charges had missed their sum rule) (99 atoms): 1,253 s on 16 vCPUs (AMD EPYC)."]}